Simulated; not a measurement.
{"formula": "Ra2CrTaO6", "space_group": "Fm-3m", "property": "altermagnetism and spin splitting", "method": {"name": "r²SCAN+U (U = 1 eV on Cr)", "program": "dft", "known_error": "Its classing of a given order agreed with a second analysis for all 137 antiferromagnets in our tests, so it is as sure as the calculated order and structure."}, "notes": ["These values belong to the calculated collinear order, which may well not be the real one, and another order would have others.", "The values leave out spin–orbit coupling.", "The remaining notes are on the crystal's structure and ground state.", "Nearly all the compounds of Ra from which the hull is built are copies of like elements' compounds, so a missing competing phase is likelier than usual.", "In our tests on oxides, the gap in r²SCAN with a U missed measured ones by 0.5 eV on average, and was about as often too wide as too narrow.", "r²SCAN+U can choose the wrong magnetic order, or give one to a crystal that really has none."], "caution": "The crystal's structure or ground state is in some doubt; see the notes after the results.", "structure": {"cell": {"a": 8.171}, "sites": [["Ra", "8c", 0.25, 0.25, 0.25], ["Cr", "4a", 0, 0, 0], ["Ta", "4b", 0.5, 0.5, 0.5], ["O", "24e", 0.2533, 0, 0]], "relaxed_in": "r²SCAN+U (U = 1 eV on Cr)", "starting_structure": "a guess, made by putting other elements into a known structure and scaling its cell"}, "values": {"is_altermagnet": false, "largest_spin_moment_within_a_sphere_μB": 2.49}, "ground_state": {"method": "r²SCAN+U", "program": "dft", "energy_above_hull_meV_per_atom": 28, "magnetic_order": "antiferromagnetic"}, "notes_on_the_results": {"notes": ["In the calculated order, spins are opposed in 2/3 of the Cr–Cr pairs at 5.78 Å and in none at 8.17 Å. The real crystal's pattern can be another.", "It isn't an altermagnet, since a translation takes one spin's atoms to the other's, which makes the two spins' bands the same at every k-point. None of the orders that were searched is one.", "The remaining notes are on the crystal's structure and ground state.", "The crystal lies 28 meV per atom above another structure of this formula, one built by analogy with a form of Ba₂CrTaO₆, in space group P6_3/mmc.", "In rougher runs, whose k-points may differ, another magnetic order lies only 0.8 meV per Cr above the one that is given, and has a gap in r²SCAN+U that is about 0.4 eV wider."]}}